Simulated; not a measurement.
{"series": "A film of a wurtzite-type crystal (0001), 8 cation planes thick, at the polar bulk's lattice, between Cr(111) electrodes", "what_changes": "the film", "about": "These values are gathered from the members' own records, and the series may have further members that aren't given here. A pair of members is compared in the methods that have both. The methods disagree on it if two put it in opposite orders, each by more than any stated margin, and it's otherwise too close to tell if one is within that margin. Signs are counted likewise. A percentage is null where the mean size is within the margin. Agreement between methods doesn't show that they're right.", "quantities": [{"quantity": "the electron barrier at the top electrode, with the polarisation pointing towards it, with HSE06's band edges, in eV", "methods_and_checks": ["Each is a shorted, periodic stack at 0 K, relaxed in r²SCAN+rVV10 in VASP from one domain, with interfaces that the learned potential PET-MAD proposed. The other methods are single points on that structure. The electrodes are strained onto the film, by amounts and in cells that can differ between members. An alloy is one ordered arrangement. A stack with an electrode of pure Fe, Co or Ni has collinear spin, and any other has no spin, even if it's magnetic. A barrier is the distance from the Fermi level to the film's band edge, extrapolated to its outermost cations along the straight line of the electrostatic potential at its middle's atoms, whose slope is the field. In a polar (001) fluorite that line is fitted with a tail from each face, which falls to 31% a plane, so its field is the one that the middle would have without the faces' distortions. The values with HSE06's edges are r²SCAN+rVV10's, moved by HSE06's shift of the edge in the film's bulk, so for one bulk their changes are r²SCAN+rVV10's own. These ideal interfaces miss our marks against measured ones, which are rough, oxidised and full of defects. Our 52 barriers with HSE06's edges are a mean of 0.6 eV (28%) off, counting three that we couldn't calculate as wholly wrong, and their changes between electrodes 0.47 eV (94%), with 71% of signs right. In GaN the Fermi level always came out too near the valence band, by up to 1.2 eV. In our own tests, HSE06 in the whole stack differed from its edges alone by a mean of 0.15 eV, and by up to 0.7 (25%). An electrode twice as thick moved two stacks' barriers by up to 0.07 eV (3%), and Quantum ESPRESSO matched VASP's PBEsol barriers to a mean of 0.01 eV (under 1%). Faces of nearly the same energy can have very different barriers, and the search can miss a lower one. Between HfO₂, Hf₀.₅Zr₀.₅O₂ and ZrO₂ on one electrode, beyond the usual shift between those films, 30% of the barriers differed by over 0.25 eV (14% of their mean), and the worst by 2.5 eV, which can reverse the change on switching. So such a difference may come from the face that was found, and not from the film or electrode."], "members": [{"member": "AlN", "note": "Its cell has 58 Å², with an electrode strained by up to 3%. The film is reconstructed at the face that the polarisation points towards, which can move a barrier by several tenths of an eV. It has doubts on a distorted electrode.", "HSE06's edges on r²SCAN+rVV10's line-up": 2.73}, {"member": "Al₀.₇₅Sc₀.₂₅N", "note": "Its cell has 36 Å², with an electrode strained by up to 7%. It has doubts on a distorted electrode.", "HSE06's edges on r²SCAN+rVV10's line-up": 2.06}]}, {"quantity": "the electron barrier at the top electrode, with the polarisation pointing towards it, in eV", "methods_and_checks": ["Each is a shorted, periodic stack at 0 K, relaxed in r²SCAN+rVV10 in VASP from one domain, with interfaces that the learned potential PET-MAD proposed. The other methods are single points on that structure. The electrodes are strained onto the film, by amounts and in cells that can differ between members. An alloy is one ordered arrangement. A stack with an electrode of pure Fe, Co or Ni has collinear spin, and any other has no spin, even if it's magnetic. A barrier is the distance from the Fermi level to the film's band edge, extrapolated to its outermost cations along the straight line of the electrostatic potential at its middle's atoms, whose slope is the field. In a polar (001) fluorite that line is fitted with a tail from each face, which falls to 31% a plane, so its field is the one that the middle would have without the faces' distortions. These ideal interfaces miss our marks against measured ones, which are rough, oxidised and full of defects. Our 52 barriers with HSE06's edges are a mean of 0.6 eV (28%) off, counting three that we couldn't calculate as wholly wrong, and their changes between electrodes 0.47 eV (94%), with 71% of signs right. In GaN the Fermi level always came out too near the valence band, by up to 1.2 eV. In our own tests, HSE06 in the whole stack differed from its edges alone by a mean of 0.15 eV, and by up to 0.7 (25%). An electrode twice as thick moved two stacks' barriers by up to 0.07 eV (3%), and Quantum ESPRESSO matched VASP's PBEsol barriers to a mean of 0.01 eV (under 1%). Faces of nearly the same energy can have very different barriers, and the search can miss a lower one. Between HfO₂, Hf₀.₅Zr₀.₅O₂ and ZrO₂ on one electrode, beyond the usual shift between those films, 30% of the barriers differed by over 0.25 eV (14% of their mean), and the worst by 2.5 eV, which can reverse the change on switching. So such a difference may come from the face that was found, and not from the film or electrode."], "members": [{"member": "AlN", "note": "Its cell has 58 Å², with an electrode strained by up to 3%. The film is reconstructed at the face that the polarisation points towards, which can move a barrier by several tenths of an eV. It has doubts on a distorted electrode.", "r²SCAN+rVV10": 2.63, "PBEsol": 2.18, "LDA": 2.26, "RPBE": 2.26}, {"member": "Al₀.₇₅Sc₀.₂₅N", "note": "Its cell has 36 Å², with an electrode strained by up to 7%. It has doubts on a distorted electrode.", "r²SCAN+rVV10": 1.73, "PBEsol": 1.42, "LDA": 1.37, "RPBE": 1.53}], "agreement": {"margin": 0.05, "all methods": {"on_each_member's_sign": {"agree": 2, "disagree": 0}, "on_each_pair's_order": {"agree": 1, "disagree": 0}}, "PBEsol against r²SCAN+rVV10": {"on_each_member's_sign": {"agree": 2, "disagree": 0}, "on_each_pair's_order": {"agree": 1, "disagree": 0}, "mean_difference": -0.38, "mean_absolute_difference_as_percent_of_the_mean_size": 17.4, "mean_absolute_difference_in_changes_between_members_as_percent_of_their_mean_size": 15.6}, "LDA against r²SCAN+rVV10": {"on_each_member's_sign": {"agree": 2, "disagree": 0}, "on_each_pair's_order": {"agree": 1, "disagree": 0}, "mean_difference": -0.365, "mean_absolute_difference_as_percent_of_the_mean_size": 16.7, "mean_absolute_difference_in_changes_between_members_as_percent_of_their_mean_size": 1.1}, "RPBE against r²SCAN+rVV10": {"on_each_member's_sign": {"agree": 2, "disagree": 0}, "on_each_pair's_order": {"agree": 1, "disagree": 0}, "mean_difference": -0.285, "mean_absolute_difference_as_percent_of_the_mean_size": 13.1, "mean_absolute_difference_in_changes_between_members_as_percent_of_their_mean_size": 18.9}}}, {"quantity": "the electron barrier at the top electrode, with the polarisation pointing away from it, with HSE06's band edges, in eV", "methods_and_checks": ["Each is a shorted, periodic stack at 0 K, relaxed in r²SCAN+rVV10 in VASP from one domain, with interfaces that the learned potential PET-MAD proposed. The other methods are single points on that structure. The electrodes are strained onto the film, by amounts and in cells that can differ between members. An alloy is one ordered arrangement. A stack with an electrode of pure Fe, Co or Ni has collinear spin, and any other has no spin, even if it's magnetic. A barrier is the distance from the Fermi level to the film's band edge, extrapolated to its outermost cations along the straight line of the electrostatic potential at its middle's atoms, whose slope is the field. In a polar (001) fluorite that line is fitted with a tail from each face, which falls to 31% a plane, so its field is the one that the middle would have without the faces' distortions. The values with HSE06's edges are r²SCAN+rVV10's, moved by HSE06's shift of the edge in the film's bulk, so for one bulk their changes are r²SCAN+rVV10's own. These ideal interfaces miss our marks against measured ones, which are rough, oxidised and full of defects. Our 52 barriers with HSE06's edges are a mean of 0.6 eV (28%) off, counting three that we couldn't calculate as wholly wrong, and their changes between electrodes 0.47 eV (94%), with 71% of signs right. In GaN the Fermi level always came out too near the valence band, by up to 1.2 eV. In our own tests, HSE06 in the whole stack differed from its edges alone by a mean of 0.15 eV, and by up to 0.7 (25%). An electrode twice as thick moved two stacks' barriers by up to 0.07 eV (3%), and Quantum ESPRESSO matched VASP's PBEsol barriers to a mean of 0.01 eV (under 1%). Faces of nearly the same energy can have very different barriers, and the search can miss a lower one. Between HfO₂, Hf₀.₅Zr₀.₅O₂ and ZrO₂ on one electrode, beyond the usual shift between those films, 30% of the barriers differed by over 0.25 eV (14% of their mean), and the worst by 2.5 eV, which can reverse the change on switching. So such a difference may come from the face that was found, and not from the film or electrode."], "members": [{"member": "AlN", "note": "Its cell has 58 Å², with an electrode strained by up to 3%. The film is reconstructed at the face that the polarisation points towards, which can move a barrier by several tenths of an eV. It has doubts on a distorted electrode.", "HSE06's edges on r²SCAN+rVV10's line-up": 2.32}, {"member": "Al₀.₇₅Sc₀.₂₅N", "note": "Its cell has 36 Å², with an electrode strained by up to 7%. It has doubts on a distorted electrode.", "HSE06's edges on r²SCAN+rVV10's line-up": 1.99}]}, {"quantity": "the electron barrier at the top electrode, with the polarisation pointing away from it, in eV", "methods_and_checks": ["Each is a shorted, periodic stack at 0 K, relaxed in r²SCAN+rVV10 in VASP from one domain, with interfaces that the learned potential PET-MAD proposed. The other methods are single points on that structure. The electrodes are strained onto the film, by amounts and in cells that can differ between members. An alloy is one ordered arrangement. A stack with an electrode of pure Fe, Co or Ni has collinear spin, and any other has no spin, even if it's magnetic. A barrier is the distance from the Fermi level to the film's band edge, extrapolated to its outermost cations along the straight line of the electrostatic potential at its middle's atoms, whose slope is the field. In a polar (001) fluorite that line is fitted with a tail from each face, which falls to 31% a plane, so its field is the one that the middle would have without the faces' distortions. These ideal interfaces miss our marks against measured ones, which are rough, oxidised and full of defects. Our 52 barriers with HSE06's edges are a mean of 0.6 eV (28%) off, counting three that we couldn't calculate as wholly wrong, and their changes between electrodes 0.47 eV (94%), with 71% of signs right. In GaN the Fermi level always came out too near the valence band, by up to 1.2 eV. In our own tests, HSE06 in the whole stack differed from its edges alone by a mean of 0.15 eV, and by up to 0.7 (25%). An electrode twice as thick moved two stacks' barriers by up to 0.07 eV (3%), and Quantum ESPRESSO matched VASP's PBEsol barriers to a mean of 0.01 eV (under 1%). Faces of nearly the same energy can have very different barriers, and the search can miss a lower one. Between HfO₂, Hf₀.₅Zr₀.₅O₂ and ZrO₂ on one electrode, beyond the usual shift between those films, 30% of the barriers differed by over 0.25 eV (14% of their mean), and the worst by 2.5 eV, which can reverse the change on switching. So such a difference may come from the face that was found, and not from the film or electrode."], "members": [{"member": "AlN", "note": "Its cell has 58 Å², with an electrode strained by up to 3%. The film is reconstructed at the face that the polarisation points towards, which can move a barrier by several tenths of an eV. It has doubts on a distorted electrode.", "r²SCAN+rVV10": 2.22, "PBEsol": 1.78, "LDA": 1.89, "RPBE": 1.85}, {"member": "Al₀.₇₅Sc₀.₂₅N", "note": "Its cell has 36 Å², with an electrode strained by up to 7%. It has doubts on a distorted electrode.", "r²SCAN+rVV10": 1.66, "PBEsol": 1.37, "LDA": 1.33, "RPBE": 1.47}], "agreement": {"margin": 0.05, "all methods": {"on_each_member's_sign": {"agree": 2, "disagree": 0}, "on_each_pair's_order": {"agree": 1, "disagree": 0}}, "PBEsol against r²SCAN+rVV10": {"on_each_member's_sign": {"agree": 2, "disagree": 0}, "on_each_pair's_order": {"agree": 1, "disagree": 0}, "mean_difference": -0.365, "mean_absolute_difference_as_percent_of_the_mean_size": 18.8, "mean_absolute_difference_in_changes_between_members_as_percent_of_their_mean_size": 26.8}, "LDA against r²SCAN+rVV10": {"on_each_member's_sign": {"agree": 2, "disagree": 0}, "on_each_pair's_order": {"agree": 1, "disagree": 0}, "mean_difference": -0.33, "mean_absolute_difference_as_percent_of_the_mean_size": 17.0, "mean_absolute_difference_in_changes_between_members_as_percent_of_their_mean_size": 0.0}, "RPBE against r²SCAN+rVV10": {"on_each_member's_sign": {"agree": 2, "disagree": 0}, "on_each_pair's_order": {"agree": 1, "disagree": 0}, "mean_difference": -0.28, "mean_absolute_difference_as_percent_of_the_mean_size": 14.4, "mean_absolute_difference_in_changes_between_members_as_percent_of_their_mean_size": 32.1}}}, {"quantity": "the upward polarisation in the film's middle, as a share of the bulk's at the same strain, after relaxing from the upward state", "methods_and_checks": ["Each is a shorted, periodic stack at 0 K, relaxed in r²SCAN+rVV10 in VASP from one domain, with interfaces that the learned potential PET-MAD proposed. The other methods are single points on that structure. The electrodes are strained onto the film, by amounts and in cells that can differ between members. An alloy is one ordered arrangement. A stack with an electrode of pure Fe, Co or Ni has collinear spin, and any other has no spin, even if it's magnetic. The barriers' changes on switching also miss our mark. Eight are a mean of 0.7 eV (130%) from measured ones, which is worse than guessing no change. SrRuO₃'s screening length on BaTiO₃ is 2.1 and 3.4 times two measured ones. An electrode twice as thick moved two stacks' changes by 0.05 eV (14 and 10%). Faces of nearly the same energy can have very different barriers, and the search can miss a lower one. Between HfO₂, Hf₀.₅Zr₀.₅O₂ and ZrO₂ on one electrode, beyond the usual shift between those films, 30% of the barriers differed by over 0.25 eV (14% of their mean), and the worst by 2.5 eV, which can reverse the change on switching. So such a difference may come from the face that was found, and not from the film or electrode."], "members": [{"member": "AlN", "note": "Its cell has 58 Å², with an electrode strained by up to 3%. The film is reconstructed at the face that the polarisation points towards, which can move a barrier by several tenths of an eV. It has doubts on a distorted electrode.", "r²SCAN+rVV10": 1.01}, {"member": "Al₀.₇₅Sc₀.₂₅N", "note": "Its cell has 36 Å², with an electrode strained by up to 7%. It has doubts on a distorted electrode.", "r²SCAN+rVV10": 0.99}]}, {"quantity": "the top electrode's electron barrier with the polarisation pointing away from it, less that with it pointing towards it, in eV", "methods_and_checks": ["Each is a shorted, periodic stack at 0 K, relaxed in r²SCAN+rVV10 in VASP from one domain, with interfaces that the learned potential PET-MAD proposed. The other methods are single points on that structure. The electrodes are strained onto the film, by amounts and in cells that can differ between members. An alloy is one ordered arrangement. A stack with an electrode of pure Fe, Co or Ni has collinear spin, and any other has no spin, even if it's magnetic. A barrier is the distance from the Fermi level to the film's band edge, extrapolated to its outermost cations along the straight line of the electrostatic potential at its middle's atoms, whose slope is the field. In a polar (001) fluorite that line is fitted with a tail from each face, which falls to 31% a plane, so its field is the one that the middle would have without the faces' distortions. A cubic electrode on a perovskite starts from one registry in both polarities, and otherwise each polarity has its own lowest interfaces. A change in their bonding can outweigh the imperfect screening, and reverse the sign. The barriers' changes on switching also miss our mark. Eight are a mean of 0.7 eV (130%) from measured ones, which is worse than guessing no change. SrRuO₃'s screening length on BaTiO₃ is 2.1 and 3.4 times two measured ones. An electrode twice as thick moved two stacks' changes by 0.05 eV (14 and 10%). Faces of nearly the same energy can have very different barriers, and the search can miss a lower one. Between HfO₂, Hf₀.₅Zr₀.₅O₂ and ZrO₂ on one electrode, beyond the usual shift between those films, 30% of the barriers differed by over 0.25 eV (14% of their mean), and the worst by 2.5 eV, which can reverse the change on switching. So such a difference may come from the face that was found, and not from the film or electrode."], "members": [{"member": "AlN", "note": "Its cell has 58 Å², with an electrode strained by up to 3%. The film is reconstructed at the face that the polarisation points towards, which can move a barrier by several tenths of an eV. It has doubts on a distorted electrode.", "r²SCAN+rVV10": -0.41, "PBEsol": -0.4, "LDA": -0.37, "RPBE": -0.41}, {"member": "Al₀.₇₅Sc₀.₂₅N", "note": "Its cell has 36 Å², with an electrode strained by up to 7%. It has doubts on a distorted electrode.", "r²SCAN+rVV10": -0.07, "PBEsol": -0.05, "LDA": -0.03, "RPBE": -0.06}], "agreement": {"margin": 0.05, "all methods": {"on_each_member's_sign": {"agree": 1, "disagree": 0, "too_close_to_tell": 1}, "on_each_pair's_order": {"agree": 1, "disagree": 0}}, "PBEsol against r²SCAN+rVV10": {"on_each_member's_sign": {"agree": 1, "disagree": 0, "too_close_to_tell": 1}, "on_each_pair's_order": {"agree": 1, "disagree": 0}, "mean_difference": 0.015, "mean_absolute_difference_as_percent_of_the_mean_size": 6.2, "mean_absolute_difference_in_changes_between_members_as_percent_of_their_mean_size": 2.9}, "LDA against r²SCAN+rVV10": {"on_each_member's_sign": {"agree": 1, "disagree": 0, "too_close_to_tell": 1}, "on_each_pair's_order": {"agree": 1, "disagree": 0}, "mean_difference": 0.04, "mean_absolute_difference_as_percent_of_the_mean_size": 16.7, "mean_absolute_difference_in_changes_between_members_as_percent_of_their_mean_size": 0.0}, "RPBE against r²SCAN+rVV10": {"on_each_member's_sign": {"agree": 2, "disagree": 0}, "on_each_pair's_order": {"agree": 1, "disagree": 0}, "mean_difference": 0.005, "mean_absolute_difference_as_percent_of_the_mean_size": 2.1, "mean_absolute_difference_in_changes_between_members_as_percent_of_their_mean_size": 2.9}}}, {"quantity": "the top electrode's effective screening length, in Å", "methods_and_checks": ["Each is a shorted, periodic stack at 0 K, relaxed in r²SCAN+rVV10 in VASP from one domain, with interfaces that the learned potential PET-MAD proposed. The other methods are single points on that structure. The electrodes are strained onto the film, by amounts and in cells that can differ between members. An alloy is one ordered arrangement. A stack with an electrode of pure Fe, Co or Ni has collinear spin, and any other has no spin, even if it's magnetic. A barrier is the distance from the Fermi level to the film's band edge, extrapolated to its outermost cations along the straight line of the electrostatic potential at its middle's atoms, whose slope is the field. In a polar (001) fluorite that line is fitted with a tail from each face, which falls to 31% a plane, so its field is the one that the middle would have without the faces' distortions. The effective screening length is ε₀ times the barrier's change on switching, over the displacement field's. A cubic electrode on a perovskite starts from one registry in both polarities, and otherwise each polarity has its own lowest interfaces. A change in their bonding can outweigh the imperfect screening, and reverse the sign. The barriers' changes on switching also miss our mark. Eight are a mean of 0.7 eV (130%) from measured ones, which is worse than guessing no change. SrRuO₃'s screening length on BaTiO₃ is 2.1 and 3.4 times two measured ones. An electrode twice as thick moved two stacks' changes by 0.05 eV (14 and 10%). Faces of nearly the same energy can have very different barriers, and the search can miss a lower one. Between HfO₂, Hf₀.₅Zr₀.₅O₂ and ZrO₂ on one electrode, beyond the usual shift between those films, 30% of the barriers differed by over 0.25 eV (14% of their mean), and the worst by 2.5 eV, which can reverse the change on switching. So such a difference may come from the face that was found, and not from the film or electrode."], "members": [{"member": "AlN", "note": "Its cell has 58 Å², with an electrode strained by up to 3%. The film is reconstructed at the face that the polarisation points towards, which can move a barrier by several tenths of an eV. It has doubts on a distorted electrode.", "r²SCAN+rVV10": -0.013}, {"member": "Al₀.₇₅Sc₀.₂₅N", "note": "Its cell has 36 Å², with an electrode strained by up to 7%. It has doubts on a distorted electrode.", "r²SCAN+rVV10": -0.003}]}, {"quantity": "the field along the polarisation, in MV/cm", "methods_and_checks": ["Each is a shorted, periodic stack at 0 K, relaxed in r²SCAN+rVV10 in VASP from one domain, with interfaces that the learned potential PET-MAD proposed. The other methods are single points on that structure. The electrodes are strained onto the film, by amounts and in cells that can differ between members. An alloy is one ordered arrangement. A stack with an electrode of pure Fe, Co or Ni has collinear spin, and any other has no spin, even if it's magnetic. A barrier is the distance from the Fermi level to the film's band edge, extrapolated to its outermost cations along the straight line of the electrostatic potential at its middle's atoms, whose slope is the field. In a polar (001) fluorite that line is fitted with a tail from each face, which falls to 31% a plane, so its field is the one that the middle would have without the faces' distortions. A cubic electrode on a perovskite starts from one registry in both polarities, and otherwise each polarity has its own lowest interfaces. A change in their bonding can outweigh the imperfect screening, and reverse the sign. The barriers' changes on switching also miss our mark. Eight are a mean of 0.7 eV (130%) from measured ones, which is worse than guessing no change. SrRuO₃'s screening length on BaTiO₃ is 2.1 and 3.4 times two measured ones. An electrode twice as thick moved two stacks' changes by 0.05 eV (14 and 10%). Faces of nearly the same energy can have very different barriers, and the search can miss a lower one. Between HfO₂, Hf₀.₅Zr₀.₅O₂ and ZrO₂ on one electrode, beyond the usual shift between those films, 30% of the barriers differed by over 0.25 eV (14% of their mean), and the worst by 2.5 eV, which can reverse the change on switching. So such a difference may come from the face that was found, and not from the film or electrode."], "members": [{"member": "AlN", "note": "Its cell has 58 Å², with an electrode strained by up to 3%. The film is reconstructed at the face that the polarisation points towards, which can move a barrier by several tenths of an eV. It has doubts on a distorted electrode.", "r²SCAN+rVV10": 2.34, "PBEsol": 2.29, "LDA": 2.12, "RPBE": 2.35}, {"member": "Al₀.₇₅Sc₀.₂₅N", "note": "Its cell has 36 Å², with an electrode strained by up to 7%. It has doubts on a distorted electrode.", "r²SCAN+rVV10": 0.4, "PBEsol": 0.28, "LDA": 0.19, "RPBE": 0.32}], "agreement": {"margin": 0.3, "all methods": {"on_each_member's_sign": {"agree": 1, "disagree": 0, "too_close_to_tell": 1}, "on_each_pair's_order": {"agree": 1, "disagree": 0}}, "PBEsol against r²SCAN+rVV10": {"on_each_member's_sign": {"agree": 1, "disagree": 0, "too_close_to_tell": 1}, "on_each_pair's_order": {"agree": 1, "disagree": 0}, "mean_difference": -0.085, "mean_absolute_difference_as_percent_of_the_mean_size": 6.2, "mean_absolute_difference_in_changes_between_members_as_percent_of_their_mean_size": 3.6}, "LDA against r²SCAN+rVV10": {"on_each_member's_sign": {"agree": 1, "disagree": 0, "too_close_to_tell": 1}, "on_each_pair's_order": {"agree": 1, "disagree": 0}, "mean_difference": -0.215, "mean_absolute_difference_as_percent_of_the_mean_size": 15.7, "mean_absolute_difference_in_changes_between_members_as_percent_of_their_mean_size": 0.5}, "RPBE against r²SCAN+rVV10": {"on_each_member's_sign": {"agree": 2, "disagree": 0}, "on_each_pair's_order": {"agree": 1, "disagree": 0}, "mean_difference": -0.035, "mean_absolute_difference_as_percent_of_the_mean_size": 3.3, "mean_absolute_difference_in_changes_between_members_as_percent_of_their_mean_size": 4.6}}}]}